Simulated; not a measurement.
{"formula": "Th3N4", "space_group": "R-3m", "property": "relaxed structure and ground state", "method": {"name": "optB88-vdW", "program": "VASP 6.6.1", "in_general": "The crystal is relaxed with density functional theory in VASP, a plane-wave PAW code, using optB88-vdW, a nonlocal van der Waals functional, with spin. DFT starts from a learned potential's guess (PET-MAD or PET-OMat) where that lies near the starting structure, and from the starting structure too where the guess goes far. A few collinear magnetic orders are tried wherever a moment survives, and the relaxation keeps the starting symmetry unless such an order lowers it. All this is at 0 K, for perfectly ordered crystals, without zero-point energy, spin–orbit coupling or a Hubbard U. VASP gives the energies, forces and stresses, and our own optimiser moves the atoms and the cell, with the stress corrected for the finite cutoff."}, "notes": ["Thorium has no stable isotope, so this crystal is radioactive."], "values": {"volume_Å3_per_atom": 17.06, "density_g_per_cm3": 10.46, "formation_energy_eV_per_atom": -1.829, "band_gap_eV": 1.47, "least_direct_gap_eV": 1.95, "magnetic_order": "none"}, "structure": {"cell": {"a": 3.884, "c": 27.422}, "sites": [["Th", "3a", 0, 0, 0], ["Th", "6c", 0, 0, 0.2221], ["N", "6c", 0, 0, 0.1323], ["N", "6c", 0, 0, 0.3771]], "relaxed_in": "optB88-vdW", "starting_structure": "a measured one from the Crystallography Open Database", "before_relaxation": {"space_group": "R-3m", "cell": {"a": 3.875, "c": 27.39}, "sites": [["Th", "3a", 0, 0, 0], ["Th", "6c", 0, 0, 0.2221], ["N", "6c", 0, 0, 0.132], ["N", "6c", 0, 0, 0.3766]]}}, "measured": ["Measured at an unlisted temperature: a = 3.875 Å and c = 27.390 Å (Bowman and Arnold, Acta Crystallographica B 27, 243, 1971; COD 2107066). The relaxed volume is 0.6% larger. In the measured cell, the relaxed fractional coordinates put every atom within 0.02 Å of its measured place."], "notes_on_the_results": {"notes": ["Relaxed Th₃N₄: space group R-3m, 7 atoms in the primitive cell, 17.06 Å³ per atom, 10.46 g/cm³", "Neighbours: Th1 has 6 N at 2.54 Å and 12 Th (6 at 3.78 and 6 at 3.88 Å) [ThN₆ octahedron, angles 80 to 100°]. Th2 has 7 N (3 at 2.32, 1 at 2.46 and 3 at 2.91 Å) and 12 Th (6 at 3.78 and 6 at 3.88 Å). N1 has 4 Th (3 at 2.32 and 1 at 2.46 Å). N2 has 6 Th (3 at 2.54 and 3 at 2.91 Å).", "Formation energy: −1.829 eV per atom, from fcc Th (space group Fm-3m) and N₂ molecules.", "Magnetism: no moments survive from a start with parallel spins.", "Band gap (optB88-vdW): 1.47 eV, indirect, from a point near k = (0.31, 0.35, 0.81) to the zone-boundary point k = (0, 0.5, 1). The least direct gap is 1.95 eV, at a point near k = (0.26, 0.37, 1). Here k is in the reciprocal axes of the conventional cell."]}, "run_times": {"this_calculation": ["VASP, optB88-vdW single point, 2 runs (7 atoms): 51 s (200 k-points) and 78 s (49 k-points, spin-polarised, light settings) on 16 vCPUs (AMD EPYC).", "The learned potential PET-OMat, finite-difference Hessian to precondition DFT's relaxation (7 atoms): 11 s on 4 vCPUs (AMD EPYC).", "VASP, optB88-vdW relaxation (7 atoms, 49 k-points, 4 steps): 1.7 min on 16 vCPUs (AMD EPYC).", "VASP, optB88-vdW single point with band energies (7 atoms, 100 k-points, bands at 108 k-points): 74 s on 16 vCPUs (Intel Xeon).", "Together these used 82 vCPU-minutes."]}}